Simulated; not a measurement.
{"formula": "Sr2MnSbO6", "space_group": "I4/m", "property": "relaxed structure and formation energy", "method": {"name": "r²SCAN+U (U = 1.7 eV on Mn)", "program": "dft", "known_error": "On oxides and halides with a U in our tests, it missed measured formation enthalpies by 0.03 eV per atom and volumes by 1% on average. Its competing phases and elements may have used any of our builds. Put on one zero, their energies agreed within 0.13 meV per atom in nine of ten, but about one magnetic run in fifty ended in another state."}, "notes": ["A learned potential took the relaxation's first steps, and DFT finished it. No distortion of lower symmetry was looked for, except any that an order of spins or orbitals brings, so the crystal may be unstable against one.", "The values with spin–orbit coupling rest on a further run, with no atom moved and the spins started along c. All the others leave it out.", "The hull is built from a list of measured and predicted phases of these elements, in the same method. Most of those were relaxed by a learned potential and then loosely by DFT, which in a few left the potential's cell as it was.", "The energies of the metals with a U, and of O₂, F₂ and Cl₂, each have a shift that is fitted to measured formation enthalpies.", "A label such as O1 counts that element's sites, in the structure's order.", "The formation energy is relative to fcc Sr (ferromagnetic in r²SCAN, unlike the real metal; the moments lower that metal by about 8 meV per Sr atom), Mn's fitted energy, rhombohedral Sb and O₂'s fitted energy.", "The relaxed crystal is itself among the listed phases, one from the Materials Project.", "In our tests on oxides, the gap in r²SCAN with a U missed measured ones by 0.5 eV on average, and was about as often too wide as too narrow.", "r²SCAN+U can choose the wrong magnetic order, or give one to a crystal that really has none."], "caution": "Some of these results are doubtful; see the notes after them.", "values": {"formation_energy_eV_per_atom": -2.534, "energy_above_hull_meV_per_atom": 0, "band_gap_eV": 0.81, "gap_is_direct": false, "least_direct_gap_eV": 1.52, "density_g_per_cm3": 5.95, "volume_Å3_per_atom": 12.49, "magnetic_order": "ferromagnetic", "kind_of_order_is_decided_in_this_method": true, "net_moment_μB_per_formula_unit": 4.0, "formation_energy_with_spin_orbit_eV_per_atom": -2.53, "band_gap_with_spin_orbit_eV": 0.81, "dimensions_of_bonding": 3, "is_polar": false, "nearest_neighbours_Å": {"Mn–O": 1.93, "Sb–O": 1.96, "Sr–O": 2.62}, "neighbours": {"Sr": "12 O (4 at 2.62, 4 at 2.73 and 4 at 3.10 Å) [distorted SrO₁₂ cuboctahedron]", "Mn": "6 O (4 at 1.93 and 2 at 2.24 Å) [MnO₆ octahedron, uneven bonds]", "Sb": "6 O (2 at 1.96 and 4 at 1.99 Å) [SbO₆ octahedron]", "O1": "1 Sb at 1.96 Å, 1 Mn at 2.24 Å (Sb–O–Mn 180°) and 4 Sr at 2.73 Å", "O2": "1 Mn at 1.93 Å, 1 Sb at 1.99 Å (Mn–O–Sb 159°) and 4 Sr (2 at 2.62 and 2 at 3.10 Å)"}, "shortest_distances_of_other_pairs_Å": {"Sr–Mn": 3.44, "Sr–Sb": 3.44, "Sr–Sr": 3.86, "Mn–Sb": 3.86}, "lowest_mixture_of_other_formulas": [{"formula": "Sr2Sb2O7", "space_group": "Imma", "share_of_atoms": 0.55, "formation_energy_eV_per_atom": -2.429, "structure_is_from": "the Materials Project"}, {"formula": "Sr2Mn2O5", "space_group": "Pbam", "share_of_atoms": 0.45, "formation_energy_eV_per_atom": -2.611, "structure_is_from": "the Materials Project"}], "energy_above_that_mixture_meV_per_atom": -23}, "structure": {"cell": {"a": 5.459, "c": 8.385}, "sites": [["Sr", "4d", 0, 0.5, 0.25], ["Mn", "2a", 0, 0, 0], ["Sb", "2b", 0, 0, 0.5], ["O", "4e", 0, 0, 0.2665], ["O", "8h", 0.1999, 0.2915, 0]], "relaxed_in": "r²SCAN+U (U = 1.7 eV on Mn)", "before_relaxation": {"source": "a calculated one from the Materials Project", "space_group": "I4/m", "cell": {"a": 5.528, "c": 8.5}, "sites": [["Sr", "4d", 0, 0.5, 0.25], ["Mn", "2a", 0, 0, 0], ["Sb", "2b", 0, 0, 0.5], ["O", "4e", 0, 0, 0.2665], ["O", "8h", 0.1964, 0.2955, 0]]}}, "notes_on_the_results": {"notes": ["Through its 12 O, Sr shares faces with 6 Sr, 4 Mn and 4 Sb, and corners with 12 Sr. Through its 6 O, Mn shares faces with 8 Sr, and corners with 6 Sb. Through its 6 O, Sb shares faces with 8 Sr, and corners with 6 Mn.", "Another structure of this formula, one from the Materials Project in space group I4/mmm, lies 15 meV per atom above the crystal.", "The gap depends on the magnetic order: on the k-points of the final runs in r²SCAN+U, an order with opposed spins at +8.4 meV per Mn has a gap about 0.5 eV wider than the given order's.", "Occupations of the d shells' natural orbitals, out of 1 for each spin, with U = 1.7 eV on Mn: Mn, majority 1.00 × 2, 0.99, 0.97, 0.45 and minority 0.24, 0.13, 0.10, 0.08 × 2.", "The electrons with a U may settle in several states, and this is the lowest that a search found in this cell.", "The band gap is indirect, from Γ to the zone-boundary point k = (0.5, 0.5, 0.5). Both edges of the gap belong to the majority spin. The least direct gap within one spin lies at the zone-boundary point k = (0.5, 0.5, 0.5). Here k is in the reciprocal axes of the conventional cell."]}, "run_times": {"relaxation_and_ground_state": ["r²SCAN+U single point, 9 runs (spin-polarised): from 6 s (10 atoms, 75 k-points) to 17 s (10 atoms, 300 k-points) on 4 vCPUs (AMD EPYC), summing to 88 s.", "r²SCAN+U single point, 6 runs (spin-polarised): from 9 s (20 atoms, 72 k-points, light settings) to 50 s (40 atoms, 128 k-points) on 16 vCPUs (AMD EPYC), summing to 2.5 min.", "r²SCAN+U search for the lowest filling of the orbitals, 2 runs (10 atoms, 3×3×3 k-mesh, spin-polarised, light settings): 5 to 7 s each on 4 vCPUs (AMD EPYC).", "r²SCAN+U relaxation (10 atoms, 144 k-points, spin-polarised, 6 steps): 12 s on 16 vCPUs (AMD EPYC).", "r²SCAN+U single point with band energies, 2 runs (10 atoms, 8×8×8 k-mesh, spin-polarised): 11 s (bands at 23 k-points) and 12 s (bands at 149 k-points) on 16 vCPUs (AMD EPYC).", "r²SCAN+U single point with band energies (10 atoms, 5×5×5 k-mesh, bands at 14 k-points, spin-polarised): 11 s on 4 vCPUs (AMD EPYC).", "r²SCAN+U+SOC single point with band energies (10 atoms, 5×5×5 k-mesh, bands at 14 k-points): 24 s on 16 vCPUs (AMD EPYC).", "Together these used 63 vCPU-minutes."]}}